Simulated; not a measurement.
{"step": "O2* → 2 O*", "face": "NiAl(100)", "about": "Part of a network of reactions for the thermal atomic layer deposition of NiAl on itself. The slab was cut from the crystal at rev-vdW-DF2's lattice (a = 2.881 Å), and is 8.6 Å thick, with its lowest 57% of atoms held and Al outermost. In rev-vdW-DF2 its surface energy is 26% above that of the lowest face that was tried, (110), at chemical potentials midway between those of the film's equilibria with its two neighbouring solids. In rev-vdW-DF2's tests of this slab with Cl, CO and an adatom, a finer k-mesh than the energies' moved an energy of adsorption by up to 0.02 eV (1.4%), a wider cell (where the site was the same) by 0.007 eV (0.4%), and more held layers by 0.03 eV (1.9%), where the percentages are of those energies' mean size.", "method": "Plane-wave PAW DFT in our DFT code. rev-vdW-DF2 made the structures and vibrations, from starts that learned potentials proposed, and r²SCAN+rVV10, optB88-vdW and RPBE are single points on those structures. optB88-vdW is close kin to rev-vdW-DF2, so their agreement shows little, and RPBE has no dispersion, so it binds large fragments too weakly. A star marks what is adsorbed. Each fragment is alone in its cell on a clean face, where a film that grows is crowded and rough. Energies are electronic, with no zero-point energy unless they say so. The slab is Al48Ni36, with its lowest 48 atoms held, in a cell of 1.00 nm² by 22.5 Å, with a dipole correction. Its k-mesh is 2×2 shifted for structures and 3×3 shifted for energies, which are extrapolated from a Gaussian smearing of 0.2 eV. Each energy had a search for lower electronic states. rev-vdW-DF2's also tested for a magnet, and the other methods have spin only where it found one. Wavenumbers are with the slab held still, so by the reduced mass the stretch of a bond to one of its atoms is too low, by up to about half where that atom is much the lighter. Reactants and products are each at their lowest found, and apart, from runs that aren't among those timed here. For a metal complex that any cycle doses, a whole silane, H2, O2, O3 and N2O, that is only among the forms in which it lands from the gas. Free molecules and solids were relaxed in rev-vdW-DF2 too, in cells and meshes of their own, and each method has one cutoff for them and the slab. Atoms count as bonded within 1.22 times the sum of their covalent radii plus 0.1 Å, and hollows of different stacking aren't told apart.", "search": "The learned potential PET-MAD began 18 scans and 40 guesses with the bonds half made, and refined the lowest, which it also tried at 24 other places. Another learned potential climbed from 32 copies of the lowest tops. DFT tried 1 of the lowest paths, and a lower one may exist. Moves between sites and conformers are taken to be faster than the step. One calculator jumped between all these structures, which is the likely cause of any warning on its trajectory's energy.", "known_errors": ["Against 15 barriers of small molecules on Ru, Rh, Ir and NiAl, derived from measurements (three are those of functionals that match molecular beams, one of them RPBE), the mean absolute error was 0.41 eV (46% of the mean size) in rev-vdW-DF2, 0.50 (55%) in r²SCAN+rVV10, 0.35 (39%) in optB88-vdW and 0.16 (18%) in RPBE. On average rev-vdW-DF2 put the 7 from the gas 0.56 eV (77%) too low, the 5 splittings on the surface 0.29 eV (31%) too low and the 3 recombinations 0.28 eV (22%) too high. In rev-vdW-DF2, 29 differences between them of over 0.2 eV (0.87 on average) were 58% off, and 86% had the right sign. So rev-vdW-DF2 missed our pass mark (0.2 eV and 25%, with differences under 50% off and 85% right in sign). RPBE met it. Trends between faces are barely tested. No measured case had a halogen, a precursor or a large ligand, or was on Mo or a silicide.", "A random 162 steps were searched again on PET-MAD alone, about three times as hard and from another seed. In rev-vdW-DF2 its top was over 0.1 eV lower (about 14% of a typical barrier) in 24, and that much higher in 11. Only 10 of the lower ones were converged saddles that lead to the products, and those were at most 0.5 eV lower.", "As a test of the program alone, VASP made r²SCAN+rVV10 single points on the same structures for 1099 steps of smaller fragments without spin. Its barriers differed from our DFT code's by a mean 0.004 eV (0.6% of their mean size), and by at most 0.03."], "outcome": "On the lowest proposed path DFT couldn't converge this step's saddle, so the barrier is only an estimate, which may be too high or too low. The top is no stationary point: DFT relaxed it with its reacting coordinates held where PET-MAD's path was highest, and with springs on any other bond within the adsorbate that was about to part. ", "reaction_energy_eV": {"rev-vdW-DF2": -4.57, "r²SCAN+rVV10": -4.73, "optB88-vdW": -4.73, "RPBE": -4.42, "range": "0.31 eV, 7% of their mean size (0.16 eV without RPBE)", "signs": "agree"}, "in_rev-vdW-DF2": {"apart": {"O2*": "O to 1 Al (×2)", "O*": "O to 2 Al"}, "at_the_top": {"bonds_to_the_slab_Å": {"O1–Al(s)": [1.81], "O2–Al(s)": [1.81]}, "own_bonds_Å": {"O1–O2": 1.47}, "bader_charge_e": -1.62, "bader_charges_e": {"O1": -0.81, "O2": -0.81}, "work_function_eV": {"clean": 4.22, "with_it": 4.67}, "largest_move_of_a_slab_atom_Å": 0.14, "wavenumbers_cm-1": "42i 91 219 467 518 807", "structure_Å": "O1 0.00 0.00 1.65; O2 0.81 1.23 1.65; Al(s) 0.06 -0.84 0.05; Al(s) 1.62 1.49 0.05"}}, "doubts": ["Some of these results are doubtful; see the notes after them."], "notes_on_the_results": {"doubts": ["On PET-MAD the molecule broke as it landed in 33 of 40 tries, so it probably also has a faster way to split than this one."]}, "run_times": ["a search for a fragment's poses with the learned potential PET-MAD (86 atoms): 330 s on 16 vCPUs (AMD EPYC).", "a search for a step's saddles with the learned potential PET-MAD (86 atoms): 1,220 s on 16 vCPUs (Intel Xeon).", "rev-vdW-DF2 search for a saddle and its ends in our DFT code, with the learned potential PET-MAD choosing the steps (86 atoms): 536 s on 16 vCPUs (Intel Xeon).", "rev-vdW-DF2 relaxation of a slab in our DFT code (84 atoms): 53 s on 16 vCPUs (Intel Xeon).", "rev-vdW-DF2 single point on a slab in our DFT code, with a search for lower electronic states, 3 runs (84 to 86 atoms): 33 to 260 s each on 16 vCPUs (AMD EPYC, Intel Xeon).", "r²SCAN+rVV10 single point on a slab in our DFT code, with a search for lower electronic states, 2 runs (84 to 86 atoms): 101 to 131 s each on 16 vCPUs (AMD EPYC).", "optB88-vdW single point on a slab in our DFT code, with a search for lower electronic states, 2 runs (84 to 86 atoms): 37 to 44 s each on 16 vCPUs (AMD EPYC).", "RPBE single point on a slab in our DFT code, with a search for lower electronic states, 2 runs (84 to 86 atoms): 22 to 25 s each on 16 vCPUs (AMD EPYC).", "searches for saddles and their ends with a learned potential, and not DFT (86 atoms): 28 s on one shared H100.", "rev-vdW-DF2 force constants of an adsorbate by finite differences in our DFT code (86 atoms): 385 s on 16 vCPUs (Intel Xeon)."]}